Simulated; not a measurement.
{"formula": "Sn2(PO4)Cl", "space_group": "Ama2", "property": "Seebeck coefficient against doping and temperature", "of": {"carriers": "electrons"}, "method": {"name": "Boltzmann equation at a constant relaxation time, on r²SCAN's bands with spin–orbit coupling", "program": "The DFT code and BoltzTraP2 26.3.1", "known_error": "In our only tests with gaps over 1 eV in r²SCAN, on three oxides and TiCoSb, whose gaps reach 2.2 eV, it fell short of all 14 measured coefficients, typically by a third. Our checks add no k-points between the lines that a note describes, so a value can occasionally be off by several times what they show, above all where many bands cross near an edge, as in a supercell."}, "notes": ["Each mass is that of one parabolic band with as many electrons and the same conductivity or Seebeck coefficient.", "The values without an axis are for grains of all orientations side by side.", "While one sign of carrier conducts, the coefficient depends on how the relaxation time changes with energy, and not on its length. The second set of values has scattering in proportion to the density of states, which in doped crystals missed measurements by more, nearly always falling short, and sometimes had the wrong sign.", "The highest power factor is sought among the dopings of 10¹⁷ to 10²¹ per cm³ that give the coefficient the carriers' own sign, and leave the Fermi level within 0.5 eV of the gap.", "Doping only moves the Fermi level in the static crystal's bands, which is crude at 10²¹ per cm³. Phonon drag and polarons are left out, and whether the crystal can be so doped or so heated isn't calculated.", "The remaining notes are on the crystal's structure and ground state.", "The gap in r²SCAN is typically 20 to 30% too narrow, by our tests."], "values": {"net_doping_per_cm3": [1e+18, 1e+19, 1e+20, 1e+21], "seebeck_coefficient_microvolt_per_K": {"300 K": [-514, -319, -146, -46], "600 K": [-620, -422, -233, -84], "900 K": [-677, -479, -285, -112]}, "seebeck_coefficient_with_scattering_by_density_of_states_microvolt_per_K": {"300 K": [-451, -257, -90, -21], "600 K": [-546, -349, -163, -39], "900 K": [-604, -407, -215, -60]}, "seebeck_coefficient_by_axis_microvolt_per_K": {"a": {"300 K": [-514, -318, -144, -38], "600 K": [-614, -416, -226, -80], "900 K": [-672, -474, -280, -114]}, "b": {"300 K": [-514, -319, -147, -51], "600 K": [-624, -427, -239, -90], "900 K": [-684, -486, -292, -117]}, "c": {"300 K": [-515, -320, -146, -44], "600 K": [-619, -421, -232, -77], "900 K": [-672, -474, -279, -101]}}, "conductivity_over_relaxation_time_1e18_per_ohm_m_s": {"300 K": [0.044, 0.44, 4.3, 33], "600 K": [0.04, 0.4, 3.9, 31], "900 K": [0.036, 0.35, 3.5, 28]}, "conductivity_over_relaxation_time_by_axis_1e18_per_ohm_m_s": {"a": {"300 K": [0.039, 0.39, 3.8, 26], "600 K": [0.035, 0.35, 3.4, 25], "900 K": [0.03, 0.3, 2.9, 23]}, "b": {"300 K": [0.055, 0.55, 5.3, 44], "600 K": [0.051, 0.5, 4.9, 42], "900 K": [0.046, 0.46, 4.5, 39]}, "c": {"300 K": [0.039, 0.39, 3.8, 29], "600 K": [0.035, 0.35, 3.4, 27], "900 K": [0.031, 0.31, 3.0, 24]}}, "fermi_level_above_the_conduction_band_bottom_eV": {"300 K": [-0.09, -0.03, 0.06, 0.24], "600 K": [-0.24, -0.12, 0.02, 0.22], "900 K": [-0.42, -0.24, -0.05, 0.2]}, "conductivity_mass_in_electron_masses": {"300 K": [0.64, 0.64, 0.65, 0.85], "600 K": [0.7, 0.7, 0.72, 0.9], "900 K": [0.79, 0.8, 0.81, 0.99]}, "seebeck_mass_in_electron_masses": {"300 K": [1.2, 1.2, 1.3, 1.5], "600 K": [1.3, 1.3, 1.4, 1.5], "900 K": [1.4, 1.4, 1.4, 1.4]}, "highest_power_factor_over_relaxation_time_1e10_W_per_m_K2_s": {"300 K": 9.7, "600 K": 27, "900 K": 40}, "doping_at_that_power_factor_per_cm3": {"300 K": 2e+20, "600 K": 4e+20, "900 K": 5e+20}, "seebeck_coefficient_at_that_power_factor_microvolt_per_K": {"300 K": -104, "600 K": -139, "900 K": -163}, "gap_of_these_bands_eV": 2.95}, "structure": {"cell": {"a": 13.34, "b": 8.904, "c": 4.81}, "sites": [["Sn", "8c", 0.111, 0.1964, 0], ["P", "4b", 0.25, 0.3658, 0.4838], ["O", "4b", 0.25, 0.0404, 0.977], ["O", "4b", 0.25, 0.3133, 0.1748], ["O", "8c", 0.1546, 0.3076, 0.6228], ["Cl", "4a", 0, 0, 0.5882]], "relaxed_in": "r²SCAN", "starting_structure": "a calculated one from the Materials Project"}, "ground_state": {"method": "r²SCAN", "program": "dft", "energy_above_hull_meV_per_atom": 0, "magnetic_order": "none"}, "notes_on_the_results": {"notes": ["The bands have a gap of 2.95 eV, against a gap of 2.99 eV without spin–orbit coupling.", "The sums count the calculated bands' states within 1.2 eV of the band edges, with BoltzTraP2's limit on the Fermi function's argument (fd._FD_XMAX) set to 60. For the second set, our script finds the mean squared velocity at each energy in bins of 0.005 meV, on up to eight randomly shifted k-meshes.", "BoltzTraP2 interpolated the bands from 392 k-points that symmetry leaves distinct, and misses further points near the edges by about 1 meV. The crystal's lattice planes lie up to 13.3 Å apart, so each k-point near a band edge was put on a line of 12 across the zone, at right angles to those planes. As a check, the sums were repeated with lines of half as many, and with a Fourier series that is smoother from one line to the next, each time with other random shifts. That changes the given tables of Seebeck coefficients and conductivities by 4% or less, with a coefficient's size taken as at least 86 μV/K and at most 500."]}, "run_times": {"this_property": ["r²SCAN+SOC single point with band energies, 3 runs (16 atoms, 30 k-points): from 12 s (bands at 22 k-points) to 74 s (bands at 131 k-points) on 16 vCPUs, summing to 1.8 min.", "r²SCAN+SOC single point with band energies (16 atoms, 30 k-points, bands at 231 k-points): 3.5 min on 16 vCPUs (Intel Xeon).", "BoltzTraP2, band interpolation and Boltzmann transport, 3 runs (16 atoms, 18 bands): from 30 s (245 irreducible k-points) to 38 s (392 irreducible k-points) on 4 vCPUs (AMD EPYC), summing to 1.7 min.", "Together these used 93 vCPU-minutes."]}}